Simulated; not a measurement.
{"formula": "Ca3Ga3NbSi2O14", "space_group": "P321", "property": "Pockels effect", "method": {"name": "r²SCAN perturbation theory for χ⁽²⁾, the Raman tensors, the Born charges and the vibrations at Γ, in a clamped cell at 0 K and at low optical frequency", "program": "The DFT code, with our own scripts for combining those by Veithen, Gonze and Ghosez's formula", "known_error": "In our tests on ten bulk crystals with gaps over 1.5 eV in r²SCAN, a main entry was typically 16% from the measured one and 0.6 to 1.3 times it, but three or four times off against films of AlN and GaN, and other entries were rougher."}, "notes": ["r is in Voigt's notation, with x along a and z along c. Symmetry gives the entries that aren't listed, and all change sign in the inverted crystal.", "Each largest value is over all polarisations of the light and directions of the field. The field's sense, which isn't given, is the one that makes r positive, and its parts' signs follow that.", "A field E changes the refractive index n by −n³rE/2.", "A direction in square brackets is a lattice vector's.", "The remaining notes are on the crystal's structure and ground state.", "In a wide-gap oxide of Ti, V, Nb, Ta, Mo or W, the gap in r²SCAN is typically 0 to 15% below the measured edge of absorption, by our tests."], "structure": {"cell": {"a": 8.097, "c": 4.98}, "sites": [["Ca", "3e", 0.4236, 0, 0], ["Ga", "3f", 0.7455, 0, 0.5], ["Nb", "1a", 0, 0, 0], ["Si", "2d", "1/3", "2/3", 0.4488], ["O", "2d", "1/3", "2/3", 0.7695], ["O", "6g", 0.0833, 0.225, 0.763], ["O", "6g", 0.1553, 0.6792, 0.3097]], "relaxed_in": "r²SCAN", "starting_structure": "a calculated one from the Materials Project"}, "values": {"largest_r_pm_per_V": 0.83, "largest_n3r_pm_per_V": 4.92, "largest_n3r_over_the_permittivity_along_the_field_pm_per_V": 0.24, "of_the_largest_r": {"light_polarised": "at θ = 78° from z and φ = −30° from x", "field": "along [110]", "electrons_part_pm_per_V": 0.35, "ions_part_pm_per_V": 0.49, "clamped_permittivity_along_the_field": 20.4, "vibrations_that_give_most": [{"frequency_cm-1": 73, "part_pm_per_V": 0.64, "kinetic_energy": "75% on Ca and 20% on O"}, {"frequency_cm-1": 148, "part_pm_per_V": -0.5, "kinetic_energy": "35% on Ca, 33% on O and 24% on Ga"}]}, "r_pm_per_V": {"r11": 0.79, "r41": -0.18}, "electrons_parts_pm_per_V": {"r11": 0.36, "r41": 0.0}, "ions_parts_pm_per_V": {"r11": 0.43, "r41": -0.18}, "refractive_indices_for_light_polarised": {"across c": 1.803, "along c": 1.889}}, "ground_state": {"method": "r²SCAN", "program": "dft", "energy_above_hull_meV_per_atom": 10, "magnetic_order": "none"}, "notes_on_the_results": {"notes": ["The electrons' response keeps r²SCAN's own gap, which is about 4.2 eV on its k-mesh, though a mesh can miss the band edges. The cell is clamped, as above its acoustic resonances, so the part that a piezoelectric strain adds is left out.", "An assumed error of 0.06 eV/Å² in the force constants could change the largest r by about 0.09 pm/V.", "The product n³r is largest for about the same light and field as r.", "The ratio of n³r to the clamped permittivity along the field is largest for about the same light and field as r."]}, "run_times": {"this_property": ["r²SCAN DFPT Raman tensors and χ⁽²⁾ with their ground state (23 atoms, 16 k-points, 96-point k-mesh for the density and further k-points of its own for the field's response): 54 s on 16 vCPUs (AMD EPYC).", "r²SCAN DFPT Γ-point phonons, permittivity and Born charges with their ground state (23 atoms, 36 k-points, further k-points of its own for the field's response): 6.0 min on 4 vCPUs (Intel Xeon Platinum 8488C).", "Together these used 38 vCPU-minutes."]}}